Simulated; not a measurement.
{"formula": "ZnS", "space_group": "F-43m", "property": "sound speeds, the Debye temperature, and rough estimates of the thermal conductivity", "method": {"name": "Christoffel's equation for sound, starting from the crystal as relaxed in r²SCAN", "program": "VASP 6.6.1", "run_in": "r²SCAN", "by_quantity": ["Debye temperature, longitudinal speed of sound, transverse speed of sound: r²SCAN, from the elastic constants"], "in_general": "The elastic constants, from strained cells in the ground state's own method, give the speeds and the Debye temperature. Cahill's model gives the conductivity of a glass, and Slack's formula a rough one for the crystal, with no scattering calculated and the anharmonicity guessed from Poisson's ratio. In our test on 51 measured crystals, with r²SCAN's elastic constants, Slack's was typically off by a factor of 2.6, either way. The ground state's own program gives the stresses. Our own scripts fit the elastic constants to them, and apply the published formulas."}, "structure": {"cell": {"a": 5.391}, "sites": [["Zn", "4a", 0, 0, 0], ["S", "4c", 0.25, 0.25, 0.25]], "relaxed_in": "r²SCAN", "starting_structure": "a measured one from the Crystallography Open Database"}, "values": {"longitudinal_sound_speed_of_a_polycrystal_in_km/s": 5.55, "shear_sound_speed_of_a_polycrystal_in_km/s": 2.96, "Debye_mean_of_the_sound_speeds_in_km/s": 3.27, "highest_sound_speed_in_any_direction_in_km/s": 5.97, "lowest_sound_speed_in_any_direction_in_km/s": 2.29, "acoustic_impedance_of_a_polycrystal_in_MRayl": 22.9, "Debye_temperature_from_the_elastic_constants_in_K": 361, "least_lattice_thermal_conductivity_at_300_K_by_Cahill's_model_in_W/(m_K)": 0.79, "lattice_thermal_conductivity_at_300_K_by_Slack's_formula_in_W/(m_K)": 12.7}, "notes_on_the_results": {"notes": ["Sound, from the elastic constants by VASP's r²SCAN: in a polycrystal 5.55 km/s lengthwise and 2.96 in shear, from a bulk modulus of 78.9 GPa, a shear modulus of 36.2 GPa and a density of 4.13 g/cm³. Its acoustic impedance is 22.9 MRayl.", "The three waves' speeds in km/s are 5.11, 3.52 and 3.52 along a. Over all directions they range from 2.29 to 5.97.", "Debye temperature: 361 K, from a mean speed of 3.27 km/s, which is over the single crystal's directions and weights the slowest waves most.", "Cahill's model gives 0.79 W/(m K) at 300 K for the conductivity that its lattice would have as a glass, which is roughly the least that it could have.", "Slack's formula gives 13 W/(m K) at 300 K, for 2 atoms in the primitive cell and a Grüneisen parameter of 1.78, which is only guessed from Poisson's ratio, 0.30. No scattering of phonons was calculated."]}, "run_times": {"this_calculation": ["The learned potential PET-OMat, finite-difference Hessian to precondition DFT's relaxation, 2 runs (2 atoms): 11 s each on 4 vCPUs (AMD EPYC).", "VASP, r²SCAN relaxation in a fixed cell for the elastic constants, 2 runs (2 atoms, 432 k-points, 2 steps): 44 to 47 s each on 4 vCPUs (AMD EPYC).", "Together these used 7.5 vCPU-minutes."]}}